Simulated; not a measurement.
{"fragment": "SiI3", "formula": "SiI3", "face": "Mo(321)", "about": "Part of a network of reactions for the thermal atomic layer deposition of Mo on itself. The slab was cut from the crystal at rev-vdW-DF2's lattice (a = 3.149 Å), and is 8.2 Å thick, with its lowest 45% of atoms held. It has narrow (110) terraces, between close-packed steps. In rev-vdW-DF2's tests of this slab with Cl, CO and an adatom, a finer k-mesh than the energies' moved an energy of adsorption by up to 0.02 eV (0.9%), a wider cell (where the site was the same) by 0.010 eV (0.5%), and more held layers by 0.007 eV (0.4%), where the percentages are of those energies' mean size.", "method": "Plane-wave PAW DFT. rev-vdW-DF2 made the structures and vibrations, from starts that learned potentials proposed, and r²SCAN+rVV10, optB88-vdW and RPBE are single points on those structures. optB88-vdW is close kin to rev-vdW-DF2, so their agreement shows little, and RPBE has no dispersion, so it binds large fragments too weakly. A star marks what is adsorbed. Each fragment is alone in its cell on a clean face, where a film that grows is crowded and rough. Energies are electronic, with no zero-point energy unless they say so. The slab is Mo66, with its lowest 30 atoms held, in a cell of 1.11 nm² by 25 Å, with a dipole correction. Its k-mesh is 2×2 shifted for structures and 3×3 for energies, which are extrapolated from a Gaussian smearing of 0.2 eV. Each energy had a search for lower electronic states. rev-vdW-DF2's also tested for a magnet, and the other methods have spin only where it found one. Free molecules and solids were relaxed in rev-vdW-DF2 too, in cells and meshes of their own, and each method has one cutoff for them and the slab. Atoms count as bonded within 1.22 times the sum of their covalent radii plus 0.1 Å, and hollows of different stacking aren't told apart. Wavenumbers are with the slab held still, so by the reduced mass the stretch of a bond to one of its atoms is too low, by up to about half where that atom is much the lighter.", "search": "The learned potential PET-MAD relaxed 112 starts, which were made by docking it at random sites. It then tried 64 changes to the lowest. Another learned potential relaxed 144 more starts. DFT relaxed 5 of the proposed structures.", "known_errors": ["Against 9 binding energies of H, O and small molecules on Ru, Rh and Ir, derived from measurements, the mean absolute error was 0.33 eV (29% of the mean size) in rev-vdW-DF2, 0.49 (43%) in r²SCAN+rVV10, 0.33 (29%) in optB88-vdW and 0.29 (25%) in RPBE. In rev-vdW-DF2, all of them were too strong. RPBE's error is mostly that of NH₃ and two alkanes, which it binds too weakly or not at all. In rev-vdW-DF2, 7 differences between them of over 0.2 eV (0.61 on average) were 25% off, and 100% had the right sign. So rev-vdW-DF2 missed our pass mark (0.2 eV and 25%, with differences under 50% off and 85% right in sign). Trends between faces are barely tested. No measured case had a halogen, a precursor or a large ligand, or was on Mo or a compound.", "A random 75 early fragments were searched again, about three times as hard and from another seed. In rev-vdW-DF2 that found a state over 0.1 eV lower (3% of a mean formation energy) in 6 of them, by at most 0.8 eV. The larger ones among them had had about 50 to 65 starts on PET-MAD, where later ones have 112."], "first_starts_that_became_something_else_on_PET-MAD": {"3 I* + Si*": 87, "SiI* + 2 I*": 22, "SiI2* + I*": 1}, "formation_energy_eV": {"reaction": "3 HI(g) + SiH4(g) → SiI3* + 3.5 H2(g)", "rev-vdW-DF2": -4.9, "r²SCAN+rVV10": -5.09, "optB88-vdW": -4.93, "RPBE": -3.11, "range": "1.98 eV, 44% of their mean size (0.19 eV without RPBE)", "signs": "agree"}, "in_rev-vdW-DF2": {"bonded": "I to 3 Mo (×2); I to 2 Mo", "bonds_to_the_slab_Å": {"I1–Mo(s)": [2.92, 2.97, 3.09], "I3–Mo(s)": [2.86, 3.02, 3.39], "I4–Mo(s)": [2.82, 2.89]}, "own_bonds_Å": {"I1–Si2": 2.79, "Si2–I3": 2.72, "Si2–I4": 2.86}, "bader_charge_e": -0.75, "bader_charges_e": {"I1": -0.39, "Si2": 0.44, "I3": -0.4, "I4": -0.4}, "work_function_eV": {"clean": 4.45, "with_it": 4.08}, "d_band_centre_of_the_bonded_atoms_when_clean_eV": -0.17, "largest_move_of_a_slab_atom_Å": 0.09, "wavenumbers_cm-1": "28 35 44 52 61 67 87 94 101 134 159 196", "poses_and_their_eV_above_it_on_the_structures_mesh": [["I to 3 Mo (×2); I to 2 Mo", 0.0], ["I to 2 Mo (×2); I to 3 Mo", 0.15], ["I to 2 Mo; I to 3 Mo; I to 1 Mo", 0.19]], "structure_Å": "I1 0.00 0.00 1.90; Si2 0.83 -2.17 3.44; I3 3.17 -2.46 2.10; I4 -0.66 -4.38 2.41; Mo(s) -1.23 1.01 -0.75; Mo(s) 0.78 -0.92 -0.76; Mo(s) 1.75 1.49 0.01; Mo(s) 2.78 -2.77 -0.71; Mo(s) 3.77 -0.35 0.03; Mo(s) 5.82 -2.27 -0.01; Mo(s) -0.14 -5.98 0.06; Mo(s) -2.19 -4.07 0.05"}, "doubts": ["Some of these results are doubtful; see the notes after them."], "notes_on_the_results": {"doubts": ["In DFT 2 of its 5 starts didn't stay whole, and the lowest of those became 3 I* + Si*, so this minimum may be a high and short-lived one, whose energy is no guide to how strongly the face binds it."]}, "run_times": ["a search for a fragment's poses with the learned potential PET-MAD (70 atoms): 469 s on 16 vCPUs (AMD EPYC).", "relaxations with a learned potential, and not DFT (70 atoms): 26 s on one shared H100.", "rev-vdW-DF2 relaxation of a slab, 6 runs (66 to 70 atoms): 29 to 1,142 s each on 16 vCPUs (AMD EPYC, Intel Xeon).", "rev-vdW-DF2 single point on a slab, with a search for lower electronic states, 3 runs (66 to 70 atoms): 16 to 569 s each on 16 vCPUs (AMD EPYC, Intel Xeon).", "r²SCAN+rVV10 single point on a slab, with a search for lower electronic states, 2 runs (66 to 70 atoms): 117 to 148 s each on 16 vCPUs (AMD EPYC).", "optB88-vdW single point on a slab, with a search for lower electronic states, 2 runs (66 to 70 atoms): 36 to 267 s each on 16 vCPUs (AMD EPYC, Intel Xeon).", "RPBE single point on a slab, with a search for lower electronic states, 2 runs (66 to 70 atoms): 34 to 63 s each on 16 vCPUs (AMD EPYC, Intel Xeon).", "rev-vdW-DF2 force constants of an adsorbate by finite differences in the DFT code (70 atoms): 877 s on 16 vCPUs (Intel Xeon)."]}